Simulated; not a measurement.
{"material": "amorphous Hf₈₂Al₁₈ oxide", "family": "amorphous high-κ oxides", "design": {"base": "Hf", "second": "Al", "second_percent": 18, "third": null, "third_percent": 0, "fourth": null, "fourth_percent": 0, "nitrogen": 0}, "nominal_atomic_percent": {"Al": 6.19, "Hf": 28.18, "O": 65.64}, "method": "One cell of this glass, which learned potentials quenched from the melt and DFT then relaxed. One cell's values scatter about the glass's. Springs kept the hot anions from pairing. So fast a quench leaves more disorder than a real glass has, and the composition may really crystallise or unmix. VASP then calculated the cells in r²SCAN+rVV10 at one k-point, without spin. A cell counts as relaxed if no force is over 0.15 eV/Å. A learned potential proposes how the ions follow a strain or a field, and directions in which it slides are pinned. That can leave one cell's modulus a fifth too high. The moduli are Voigt's averages, an upper bound. Neighbours are counted within 1.32 times the cation's usual distance to its three nearest anions, and their means are over the cations. The mean bond length averages each kind of bond's median. The formation energy is from the elements' crystals and molecules, whose runs had their own cutoff and k-meshes, with no correction. The electrons' responses are plain r²SCAN's. The spectrum is of independent electrons on a finer mesh, with the empty bands raised by HSE06's shift. Tauc's line is fitted where α is 30,000 to 200,000 per cm, and no gap is given where it ends well below the cells' lowest transitions. The index is at 633 nm, from ε∞ in a finite field, with that spectrum's dispersion.", "check_against_measurements": {"summary": "Against measurements on dense films and bulk glasses of oxides and oxynitrides, this method's mean error, and its root-mean-square error in a change, were: density 1% low and 5% (45 cases); Young's modulus 18% low and 21% (29 cases); index 1% high and 3% (34 cases); dielectric constant κ 3% low and 37% (76 cases); Tauc gap 13% low and 23% (31 cases, and 1 with no value). Over amorphous materials of all sorts, they were 1% high and 2% for 50 bond lengths, and 1% high and 13% for 53 coordination numbers. No formation energy or thermal conductivity was compared.", "properties": {"density": {"bar": "met", "least_change_taken_as_resolved": "12%"}, "Young's modulus": {"bar": "missed, with an error in a change of 21% (23% among films), against a bar of 11% and 64% for predicting no change", "least_change_taken_as_resolved": "26%"}, "refractive index": {"bar": "missed, with an error in a change of 4.1% among films, against a bar of 3.5% and 19% for predicting no change", "least_change_taken_as_resolved": "7%"}, "dielectric constant κ": {"bar": "missed, with an error in a change of 37% (45% among films), against a bar of 15% and 90% for predicting no change", "least_change_taken_as_resolved": "57%"}, "Tauc gap": {"bar": "missed, with an error in a change of 23%, against a bar of 9% and 39% for predicting no change", "least_change_taken_as_resolved": "26%"}, "mean bond length": {"bar": "missed, with an error in a change of 2.7% among films, against a bar of 2% and 22% for predicting no change", "least_change_taken_as_resolved": "4%"}, "mean coordination number": {"bar": "missed, with an error in a change of 13% (15% among films), against a bar of 10% and 69% for predicting no change", "least_change_taken_as_resolved": "17%"}}}, "atoms_in_the_cell": {"Al": 6, "Hf": 28, "O": 65}, "density_g_per_cm3": 8.902, "youngs_modulus_gpa": 170.778, "mean_coordination": 6.235, "mean_bond_length_angstrom": 2.072, "formation_energy_ev_per_atom": -3.662, "static_dielectric_constant": 18.908, "refractive_index": 2.067, "tauc_gap_ev": 5.411, "bulk_modulus_gpa": 168.29, "shear_modulus_gpa": 64.16, "electronic_dielectric_constant": 4.154, "hse06_gap_between_levels_at_gamma_ev": 5.367, "failures": [], "structure_from_the_learned_potential": {"cubic_cell_side_angstrom": 10.529, "positions_angstrom": {"Al": [[4.438, 0.288, 1.022], [7.36, 9.15, 0.442], [4.916, 6.21, 5.827], [1.862, 1.493, 2.91], [7.905, 9.532, 7.086], [2.042, 1.07, 5.957]], "Hf": [[6.062, 3.64, 6.115], [4.518, 0.909, 4.009], [6.592, 8.526, 3.883], [3.351, 3.603, 8.046], [0.873, 4.122, 6.073], [8.765, 4.172, 7.553], [2.327, 4.567, 2.591], [0.851, 9.011, 7.825], [4.579, 9.035, 6.451], [5.865, 1.101, 8.981], [9.185, 7.317, 2.347], [4.668, 3.193, 0.779], [3.538, 8.599, 9.376], [0.009, 9.583, 4.387], [1.422, 5.602, 9.502], [5.552, 6.042, 9.237], [1.704, 6.997, 4.754], [3.505, 8.436, 2.68], [9.566, 1.188, 8.136], [8.769, 6.655, 5.501], [7.381, 1.4, 1.742], [9.302, 3.694, 3.001], [0.816, 2.68, 0.504], [6.101, 5.412, 2.745], [7.665, 1.064, 5.038], [8.955, 7.112, 9.125], [10.511, 9.937, 0.412], [8.052, 4.19, 0.119]], "O": [[4.977, 7.577, 8.12], [4.883, 5.053, 7.228], [0.13, 1.224, 9.775], [1.957, 4.949, 4.59], [8.473, 2.813, 9.011], [2.723, 2.77, 1.392], [8.547, 10.51, 0.769], [4.846, 10.064, 8.347], [0.408, 8.237, 5.933], [9.6, 7.883, 0.382], [9.264, 2.789, 1.033], [3.515, 7.222, 5.62], [4.439, 4.329, 9.648], [9.024, 5.357, 1.68], [2.361, 2.715, 6.51], [2.078, 5.121, 7.516], [5.903, 2.133, 4.818], [1.826, 3.468, 9.386], [7.418, 5.361, 8.824], [1.908, 8.842, 3.97], [1.258, 4.941, 0.901], [7.441, 8.308, 1.99], [9.101, 0.056, 6.149], [0.905, 0.856, 1.538], [2.459, 6.684, 2.794], [6.582, 2.572, 0.08], [3.269, 0.117, 2.45], [6.152, 10.48, 0.396], [7.214, 3.617, 2.439], [7.129, 7.843, 9.805], [6.05, 7.542, 5.644], [4.302, 4.57, 2.224], [10.29, 6.65, 3.987], [6.763, 0.074, 3.36], [4.077, 9.027, 0.783], [8.613, 8.599, 4.471], [3.624, 0.293, 5.821], [0.938, 0.407, 7.182], [1.67, 9.318, 9.834], [0.741, 3.13, 2.739], [5.153, 2.49, 7.638], [3.153, 6.677, 9.828], [6.3, 5.356, 0.639], [7.786, 2.574, 6.454], [6.55, 9.972, 5.961], [4.159, 1.443, 10.193], [7.512, 5.12, 6.207], [7.639, 6.403, 3.731], [8.388, 7.83, 7.214], [5.197, 7.262, 2.84], [3.097, 2.267, 3.948], [7.591, 0.297, 8.29], [5.33, 4.925, 4.659], [4.663, 9.301, 4.179], [9.747, 4.044, 4.851], [10.322, 2.874, 7.233], [9.678, 9.563, 8.824], [10.054, 5.618, 6.771], [0.463, 7.187, 8.693], [9.716, 5.131, 9.5], [5.257, 1.627, 2.079], [2.785, 8.806, 7.481], [10.321, 9.107, 2.446], [1.021, 0.816, 4.455], [8.695, 1.706, 3.433]]}}, "structure_relaxed_by_dft": {"cubic_cell_side_angstrom": 10.497, "positions_angstrom": {"Al": [[4.405, 0.299, 1.014], [7.329, 9.123, 0.431], [4.914, 6.195, 5.83], [1.859, 1.505, 2.89], [7.888, 9.485, 7.048], [2.028, 1.052, 5.951]], "Hf": [[6.037, 3.625, 6.1], [4.496, 0.929, 3.995], [6.578, 8.508, 3.868], [3.344, 3.558, 8.032], [0.874, 4.106, 6.078], [8.736, 4.159, 7.541], [2.322, 4.544, 2.609], [0.845, 8.965, 7.805], [4.577, 9.009, 6.423], [5.871, 1.11, 8.971], [9.164, 7.303, 2.336], [4.655, 3.192, 0.793], [3.544, 8.598, 9.329], [0.01, 9.566, 4.38], [1.434, 5.582, 9.481], [5.491, 6.021, 9.206], [1.699, 6.976, 4.746], [3.491, 8.414, 2.676], [9.531, 1.173, 8.11], [8.756, 6.608, 5.472], [7.369, 1.396, 1.738], [9.262, 3.701, 2.997], [0.797, 2.674, 0.499], [6.08, 5.404, 2.737], [7.648, 1.07, 5.022], [8.918, 7.08, 9.091], [10.481, 9.902, 0.414], [8.012, 4.176, 0.113]], "O": [[4.974, 7.562, 8.05], [4.857, 5.034, 7.218], [0.127, 1.212, 9.744], [1.953, 4.934, 4.595], [8.426, 2.779, 8.98], [2.707, 2.757, 1.395], [8.516, 10.481, 0.749], [4.835, 10.036, 8.334], [0.4, 8.199, 5.914], [9.562, 7.864, 0.375], [9.22, 2.778, 1.032], [3.52, 7.209, 5.59], [4.416, 4.293, 9.622], [8.967, 5.343, 1.66], [2.354, 2.693, 6.49], [2.082, 5.096, 7.504], [5.893, 2.137, 4.787], [1.813, 3.449, 9.362], [7.387, 5.337, 8.81], [1.901, 8.826, 3.965], [1.257, 4.929, 0.903], [7.42, 8.284, 1.975], [9.084, 0.039, 6.109], [0.892, 0.86, 1.536], [2.448, 6.662, 2.79], [6.558, 2.557, 0.075], [3.242, 0.13, 2.445], [6.125, 10.451, 0.397], [7.175, 3.596, 2.434], [7.094, 7.817, 9.766], [6.05, 7.516, 5.611], [4.286, 4.562, 2.233], [10.273, 6.612, 3.955], [6.76, 0.079, 3.349], [4.058, 9.009, 0.78], [8.604, 8.553, 4.438], [3.614, 0.301, 5.806], [0.924, 0.396, 7.166], [1.666, 9.277, 9.807], [0.722, 3.126, 2.738], [5.147, 2.476, 7.616], [3.214, 6.645, 9.774], [6.25, 5.317, 0.635], [7.759, 2.558, 6.443], [6.537, 9.937, 5.923], [4.136, 1.451, 10.151], [7.482, 5.111, 6.207], [7.626, 6.376, 3.712], [8.376, 7.792, 7.181], [5.185, 7.248, 2.824], [3.093, 2.307, 3.917], [7.563, 0.276, 8.245], [5.32, 4.917, 4.653], [4.65, 9.29, 4.152], [9.688, 4.071, 4.855], [10.283, 2.851, 7.21], [9.637, 9.517, 8.797], [10.036, 5.599, 6.772], [0.466, 7.154, 8.685], [9.692, 5.095, 9.462], [5.238, 1.616, 2.07], [2.775, 8.782, 7.448], [10.294, 9.093, 2.432], [1.025, 0.833, 4.446], [8.683, 1.716, 3.43]]}}, "run_times": ["melt and quench on the learned potential PET-MAD-S 1.6, 3 runs (99 atoms): 6,828 to 7,754 s each on 4 vCPUs (AMD EPYC).", "r²SCAN+rVV10 relaxation in VASP, 6 runs (99 atoms): 297 to 427 s each on 16 vCPUs (AMD EPYC, Intel Xeon).", "r²SCAN response to a field in VASP, 4 runs (99 atoms): 801 to 1,621 s each on 16 vCPUs (AMD EPYC, Intel Xeon).", "r²SCAN+rVV10 force constants in VASP, 4 runs (99 atoms): 491 to 1,129 s each on 16 vCPUs (AMD EPYC, Intel Xeon).", "r²SCAN+rVV10 elastic constants in VASP, 6 runs (99 atoms): 698 to 1,763 s each on 16 vCPUs (AMD EPYC, Intel Xeon).", "HSE06 levels in VASP, 4 runs (99 atoms): 146 to 291 s each on 16 vCPUs (AMD EPYC, Intel Xeon).", "r²SCAN optical spectrum in VASP, 4 runs (99 atoms): 432 to 995 s each on 16 vCPUs (AMD EPYC, Intel Xeon).", "melt and quench on the learned potential PET-MAD-S 1.6 (with VASP's single points, to correct its pressure), 3 runs (99 atoms): 4,969 to 6,350 s each on 4 vCPUs (AMD EPYC)."]}